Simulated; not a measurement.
{"formula": "Nb4VRh5", "space_group": "P4/mmm", "property": "magnetic moments under pressure", "method": {"name": "r²SCAN, from cells of slightly less and more volume with the shape and atoms relaxed, at 0 K", "program": "dft", "known_error": "In our tests of r²SCAN on three strongly magnetic metals, the net moment's fall with pressure was within 12% of the measured one in two of them, but three times too small in YFe₂, and in 29 crystals whose d ln m/d ln V was 1 or more, another meta-GGA found no magnetic order in half, and typically differed by a factor of two in the rest."}, "notes": ["The remaining notes are on the crystal's structure and ground state.", "r²SCAN can give a metal moments that are too large, or that the real one lacks, and can choose the wrong order."], "caution": "The crystal's structure or ground state is in some doubt; see the notes after the results.", "values": {"log_moment_slope_with_log_volume": 2.52, "hydrostatic_bulk_modulus_GPa": 235}, "structure": {"cell": {"a": 2.835, "c": 18.923}, "sites": [["Nb", "2g", 0, 0, 0.1937], ["Nb", "2g", 0, 0, 0.3976], ["V", "1a", 0, 0, 0], ["Rh", "1d", 0.5, 0.5, 0.5], ["Rh", "2h", 0.5, 0.5, 0.087], ["Rh", "2h", 0.5, 0.5, 0.2957]], "relaxed_in": "r²SCAN", "starting_structure": "a calculated one from the Alexandria database"}, "ground_state": {"method": "r²SCAN", "program": "dft", "energy_above_hull_meV_per_atom": 6, "magnetic_order": "antiferromagnetic"}, "notes_on_the_results": {"notes": ["With 2% less and more volume (steps of 0.02 in ln V), and the shape and atoms relaxed, in the same magnetic order, the pressure changes by +4.92 and −4.50 GPa, which is a bulk modulus of 235 GPa. Each 1% of volume changes a by 0.36% and c by 0.28%.", "The integral of the spin density's size, which is 0.13 μB per atom, changes by −4.93% when squeezed and by +5.14% when stretched, so d ln m/d ln V is 2.52.", "The remaining notes are on the crystal's structure and ground state.", "In its magnetic order, a distortion shifts atoms by up to 0.05 Å, which is averaged out in the structure that is given."]}, "run_times": {"this_property": ["r²SCAN relaxation in a fixed cell, 8 runs (40 atoms, 144 k-points, spin-polarised): from 2.6 min (2 steps) to 8.9 min (3 steps) on 16 vCPUs, summing to 43 min."]}}